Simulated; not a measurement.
{"formula": "AgIF6", "space_group": "Fm-3m", "property": "band gap", "method": {"name": "HSE06, without phonons or spin–orbit coupling, but for the values that name the coupling", "program": "dft", "known_error": "In our tests on 80 compounds of Cu or Ag, HSE06 missed the measured gap by 0.35 eV on average, and was usually too narrow."}, "notes": ["HSE06's band edges were sought on its k-mesh, at points where the ground state's bands lie at or near their edges, and where its own levels pointed to a narrower gap. So a place that symmetry doesn't fix is usually taken from those bands, and is only rough.", "The change that spin–orbit coupling makes to the gap is from HSE06 made self-consistent with it.", "Coordinates of k are in the reciprocal axes of the conventional cell."], "caution": "The crystal's structure or ground state is in some doubt; see the notes after the results.", "values": {"band_gap_eV": 3.24, "gap_type": "indirect", "valence_top_at": "X", "conduction_bottom_at": "L", "least_direct_gap_eV": 4.09, "least_direct_gap_at": "near k = (0.86, 0.29, 0.29)", "band_gap_with_spin_orbit_eV": 3.06, "least_direct_gap_with_spin_orbit_eV": 3.51}, "structure": {"cell": {"a": 8.806}, "sites": [["Ag", "4a", 0, 0, 0], ["I", "4b", 0.5, 0.5, 0.5], ["F", "24e", 0.2727, 0, 0]], "relaxed_in": "r²SCAN", "starting_structure": "a calculated one, made by putting other elements into a structure from the Materials Project or the Crystallography Open Database and relaxing it with the learned potential PET-OMat"}, "ground_state": {"method": "r²SCAN", "program": "dft", "energy_above_hull_meV_per_atom": 85, "band_gap_eV": 2.26, "band_gap_with_spin_orbit_eV": 2.11, "magnetic_order": "none"}, "notes_on_the_results": {"notes": ["The remaining notes are on the crystal's structure and ground state.", "Another structure of this formula, one from Alexandria in space group R-3, lies 7 meV per atom below the crystal."]}, "run_times": {"this_property": ["HSE06 single point with band energies, 2 runs (8 atoms): 6 s (3×3×3 k-mesh, bands at 3 k-points) and 10 s (4×4×4 k-mesh, bands at 1 k-point) on 16 vCPUs (Intel Xeon).", "HSE06+SOC single point with band energies (8 atoms, 3×3×3 k-mesh, bands at 3 k-points): 46 s on 16 vCPUs (Intel Xeon).", "Together these used 17 vCPU-minutes."]}}